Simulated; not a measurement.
{"formula": "InCrSbF6", "space_group": "P1", "property": "relaxed structure and formation energy", "method": {"name": "r²SCAN+U+rVV10 (U = 1 eV on Cr)", "program": "dft", "known_error": "On oxides and halides with a U in our tests, it missed measured formation enthalpies by 0.03 eV per atom and volumes by 2% on average; but in 131 F-rich crystals, r²SCAN+rVV10, mostly without a U, made every volume smaller than the measured one, by 6% on average. Its competing phases and elements may have used any of our builds. Put on one zero, their energies agreed within 0.13 meV per atom in nine of ten, but about one magnetic run in fifty ended in another state."}, "notes": ["The values with spin–orbit coupling rest on a further run, with no atom moved and the spins started along c. All the others leave it out.", "The hull is built from a list of measured and predicted phases of these elements, in the same method. Most of those were relaxed by a learned potential and then loosely by DFT, which in a few left the potential's cell as it was.", "The energies of the metals with a U, and of O₂, F₂ and Cl₂, each have a shift that is fitted to measured formation enthalpies.", "In our tests on fluorides of Cr and Co, the method favoured the metal's higher valence by about 0.2 eV per metal atom, which bears on the energy above the hull.", "A label such as F1 counts that element's sites, in the structure's order.", "The formation energy is relative to fcc In, Cr's fitted energy, rhombohedral Sb and F₂'s fitted energy.", "Our list of phases has no other structure of this formula, so none was compared.", "In our tests on five chlorides and bromides, the gap in r²SCAN with a U was up to 1.5 eV too narrow. We have tested no fluoride, whose gap may be several eV too narrow.", "r²SCAN+U+rVV10 can choose the wrong magnetic order, or give one to a crystal that really has none."], "caution": "Some of these results are doubtful; see the notes after them.", "structure": {"cell": {"a": 4.595, "b": 5.529, "c": 6.039, "alpha": 110.47, "beta": 93.13, "gamma": 89.45}, "sites": [["In", "1a", 0, 0, 0], ["Cr", "1a", 0.572, 0.3093, 0.7004], ["Sb", "1a", 0.4927, 0.6747, 0.3376], ["F", "1a", 0.3752, 0.3063, 0.2938], ["F", "1a", 0.3557, 0.5721, 0.9405], ["F", "1a", 0.3783, 0.04, 0.7728], ["F", "1a", 0.7405, 0.5886, 0.6018], ["F", "1a", 0.795, 0.0264, 0.4836], ["F", "1a", 0.8381, 0.5346, 0.1654]], "relaxed_in": "r²SCAN+U+rVV10 (U = 1 eV on Cr)", "before_relaxation": {"source": "a calculated one from the Alexandria database", "space_group": "P1", "cell": {"a": 5.039, "b": 5.773, "c": 6.158, "alpha": 114.76, "beta": 90.61, "gamma": 90.07}, "sites": [["In", "1a", 0, 0, 0], ["Cr", "1a", 0.5311, 0.3226, 0.6848], ["Sb", "1a", 0.4716, 0.6709, 0.338], ["F", "1a", 0.3269, 0.316, 0.3097], ["F", "1a", 0.3349, 0.6031, 0.9493], ["F", "1a", 0.3423, 0.0581, 0.7518], ["F", "1a", 0.7007, 0.5948, 0.5901], ["F", "1a", 0.7361, 0.0172, 0.4472], ["F", "1a", 0.7708, 0.4932, 0.1259]]}}, "values": {"formation_energy_eV_per_atom": -2.346, "energy_above_hull_meV_per_atom": 259, "band_gap_eV": 2.43, "gap_is_direct": false, "least_direct_gap_eV": 2.57, "density_g_per_cm3": 4.66, "volume_Å3_per_atom": 15.95, "magnetic_order": "ferromagnetic", "kind_of_order_is_decided_in_this_method": false, "net_moment_μB_per_formula_unit": 4.0, "formation_energy_with_spin_orbit_eV_per_atom": -2.339, "band_gap_with_spin_orbit_eV": 2.43, "dimensions_of_bonding": 2, "is_polar": true, "nearest_neighbours_Å": {"Cr–F": 1.93, "Sb–F": 1.95, "In–F": 2.33}, "neighbours": {"In": "5 F at 2.33 to 2.88 Å [2 more F at 3.07 to 3.14 Å]", "Cr": "5 F (4 at 1.93 to 2.01 and 1 at 2.56 Å) [1 more F at 2.85 Å]", "Sb": "6 F (5 at 1.95 to 2.31 and 1 at 2.77 Å) [1 more F at 3.14 Å]", "F1": "1 Sb at 2.03 Å, 1 Cr at 2.56 Å and 1 In at 2.57 Å", "F2 and F4": "1 Cr at 1.96 to 2.01 Å, 1 Sb at 2.10 to 2.31 Å (Cr–F–Sb 115 to 120°) and 1 In at 2.79 to 2.88 Å", "F3": "1 Cr at 1.93 Å, 1 In at 2.33 Å (Cr–F–In 138°) and 1 Sb at 2.77 Å", "F5": "1 Cr at 1.97 Å and 1 Sb at 2.28 Å (Cr–F–Sb 107°)", "F6": "1 Sb at 1.95 Å and 1 In at 2.87 Å (Sb–F–In 125°)"}, "shortest_distances_of_other_pairs_Å": {"In–Cr": 3.43, "Cr–Sb": 3.44, "In–Sb": 3.81}, "lowest_mixture_of_other_formulas": [{"formula": "InCrF6", "space_group": "R-3", "share_of_atoms": 0.889, "formation_energy_eV_per_atom": -2.931, "structure_is_from": "Alexandria"}, {"formula": "Sb", "share_of_atoms": 0.111}], "energy_above_that_mixture_meV_per_atom": 259}, "notes_on_the_results": {"notes": ["DFT reaches this structure both by itself and after a learned potential has taken the relaxation's first steps. No distortion of lower symmetry was looked for, except any that an order of spins or orbitals brings, so the crystal may be unstable against one.", "Another state ties with parallel spins, which are shown by convention.", "The lowest orders that were compared lie within 1 meV per magnetic atom of each other, so in this method the crystal would order only below about 10 K, if at all, unless other pairs of spins couple more strongly.", "The crystal's relaxation moved far from the starting structure.", "Through its 5 F, In shares corners with 4 Cr and 5 Sb. Through its 5 F, Cr shares edges with 2 Sb, and corners with 4 In and 1 Sb. Through its 6 F, Sb shares edges with 2 Cr, and corners with 5 In and 1 Cr.", "The strongest bonds, judged by their lengths, form layers, and the shortest contact between those is F–F at 2.85 Å.", "The magnetic order is undecided, since the lowest states are too close to rank with confidence.", "The gap depends on the order: in r²SCAN+U+rVV10 and on the same k-points, another state, with opposed spins and no net moment, has a gap that is 0.28 eV wider.", "Occupations of the d shells' natural orbitals, out of 1 for each spin, with U = 1 eV on Cr: Cr, majority 0.99 × 2, 0.98, 0.92, 0.20 and minority 0.15, 0.06, 0.05, 0.04, 0.03.", "The electrons with a U may settle in several states, and this is the lowest that a search found in this cell.", "The band gap runs from the top of the valence bands at the zone-boundary point k = (0.5, 0, −0.5) in the majority spin to the bottom of the conduction bands at a point near k = (0.02, −0.57, 0.36) in the other. The least direct gap within one spin lies at the zone-boundary point k = (0.5, 0.5, −0.5). Here k is in the reciprocal axes of the conventional cell."]}, "run_times": {"relaxation_and_ground_state": ["The learned potential PET-OMat, first guess at the structure, which DFT may not use (9 atoms): 10 s on 4 vCPUs (AMD EPYC).", "r²SCAN+U+rVV10 single point, 9 runs (9 atoms): from 11 s (36 k-points, spin-polarised, light settings) to 24 s (64 k-points, spin-polarised) on 4 vCPUs (AMD EPYC), summing to 2.8 min.", "r²SCAN+U+rVV10 single point, 13 runs (spin-polarised, light settings): from 9 s (18 atoms, 32 k-points) to 23 s (18 atoms, 96 k-points) on 16 vCPUs (AMD EPYC), summing to 2.9 min.", "r²SCAN+U+rVV10 search for the lowest filling of the orbitals, 3 runs (9 atoms, spin-polarised, light settings): from 14 s (24 k-points) to 21 s (3×3×3 k-mesh) on 4 vCPUs (AMD EPYC), summing to 54 s.", "r²SCAN+U+rVV10 relaxation, 7 runs (spin-polarised): from 10 s (9 atoms, 48 k-points, 2 steps) to 48 s (18 atoms, 144 k-points, 2 steps) on 16 vCPUs (AMD EPYC), summing to 3.0 min.", "r²SCAN+U+rVV10 single point with band energies, 2 runs (9 atoms, 288 k-points, spin-polarised): 22 s (bands at 74 k-points) and 37 s (bands at 248 k-points) on 16 vCPUs (AMD EPYC).", "r²SCAN+U+rVV10 single point with band energies (9 atoms, 48 k-points, bands at 19 k-points, spin-polarised): 22 s on 4 vCPUs (AMD EPYC).", "r²SCAN+U+rVV10+SOC single point with band energies (9 atoms, 48 k-points, bands at 19 k-points): 17 s on 16 vCPUs (AMD EPYC).", "Together these used 2.2 vCPU-hours."]}}